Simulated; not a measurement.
{"material": "amorphous Hf₀.₆Al₀.₄O₁.₈ on monolayer MoTe₂", "family": "amorphous insulators on monolayer channels", "design": {"channel": "MoTe2", "host": "Hf", "guest": "Al", "share": 0.4, "nitrogen": 0}, "what": "one cell of amorphous Hf₀.₆Al₀.₄O₁.₈", "formula": "Al16Hf24O72", "method": "Quenched from the melt with the learned potential PET-MAD, which also gave the vibrations, and relaxed with its cell in r²SCAN (our DFT code). The gap with vibrations is from one snapshot, so its difference from the gap at rest is noisy. A gap is at Γ. It passes over one filled level for every 20 anions, and up to as many empty ones that are spread over fewer than ten atoms. The optical permittivity is from r²SCAN in VASP.", "check_against_measurements": {"summary": "This method failed its check, against 20 barriers for holes by photoemission on MoS₂ and WS₂ of one or more layers. A change of insulator was 1.31 eV off (root mean square), where 0.5 was allowed and predicting no change gives 1.28. The values were 1.0 eV off, and the worst, one each of TiO₂ and ZnO, 2.5 eV. Three changes of channel on silica were 0.95 eV off, against 0.57. Six conduction edges by internal photoemission were from 0.4 eV too low to 1.4 eV too high. These figures are from before hydrogen was tethered to the anions in the melt. The channel's gap, which the barrier for electrons subtracts, is unchecked, as are the density, the permittivity and the bonds.", "properties": {}}, "caveats": ["By our own rule, a cell is partly crystallised if its cations' strongest Bragg peak is over half a perfect crystal's. Glassy ones have 0.15 to 0.4 of it, and some lie between.", "The hybrid's gaps of these glasses can miss those of real films by about 2 eV either way. Silica's is 9.9 eV against a measured 8.9 (Afanas'ev and Stesmans, 2000)."], "quench_ps": 14.1, "partly_crystallised": false, "density_g_cm3": 6.548, "optical_permittivity_zz": 3.364, "gap_ev": {"r2scan": 4.784, "hse06": 5.866, "dielectric_dependent_pbe0": 7.07, "dielectric_dependent_pbe0_with_vibrations": 6.789}, "cations": {"Al": {"anions_around": 4.188, "median_bond_angstrom": 1.779}, "Hf": {"anions_around": 5.958, "median_bond_angstrom": 2.079}}, "largest_force_left_ev_angstrom": 0.03, "structure_from_learned_potential": {"lattice_angstrom": [[11.371, 0.0, 0.0], [0.0, 11.371, 0.0], [0.0, 0.0, 11.371]], "sites_fractional": [["Al", 0.0008, 0.3301, 0.0463], ["O", 0.2239, 0.4164, 0.7573], ["Hf", 0.9426, 0.5473, 0.4736], ["O", 0.6888, 0.236, 0.2803], ["Hf", 0.6931, 0.6754, 0.3048], ["Al", 0.4988, 0.0308, 0.3342], ["Al", 0.6212, 0.22, 0.7352], ["O", 0.7407, 0.3526, 0.4592], ["O", 0.7617, 0.0357, 0.6002], ["O", 0.4845, 0.9137, 0.5684], ["O", 0.1989, 0.9881, 0.5414], ["Hf", 0.381, 0.3984, 0.6844], ["Hf", 0.0103, 0.9212, 0.8987], ["O", 0.6789, 0.3182, 0.01], ["O", 0.7432, 0.7994, 0.1826], ["O", 0.0405, 0.6645, 0.5636], ["O", 0.3693, 0.703, 0.9755], ["Hf", 0.0622, 0.3428, 0.7874], ["O", 0.0329, 0.7925, 0.365], ["Al", 0.4403, 0.512, 0.438], ["O", 0.2568, 0.3525, 0.2547], ["O", 0.7965, 0.5775, 0.5565], ["Al", 0.2168, 0.501, 0.2565], ["Hf", 0.399, 0.7306, 0.2991], ["O", 0.8495, 0.8719, 0.9713], ["O", 0.5207, 0.3285, 0.7899], ["O", 0.2719, 0.7778, 0.197], ["O", 0.4016, 0.5253, 0.8171], ["O", 0.055, 0.2043, 0.658], ["O", 0.7603, 0.8005, 0.6952], ["Hf", 0.5797, 0.8448, 0.1112], ["Hf", 0.4596, 0.0783, 0.6274], ["O", 0.5853, 0.2106, 0.5798], ["O", 0.6222, 0.7768, 0.952], ["O", 0.8026, 0.6036, 0.9773], ["Hf", 0.1399, 0.8159, 0.5175], ["Al", 0.219, 0.2467, 0.9966], ["O", 0.8685, 0.6257, 0.3217], ["Hf", 0.7848, 0.7394, 0.8722], ["O", 0.6899, 0.4999, 0.2386], ["O", 0.1854, 0.8637, 0.9391], ["O", 0.1786, 0.0259, 0.2751], ["Hf", 0.6542, 0.1767, 0.1191], ["Al", 0.9054, 0.8793, 0.4004], ["O", 0.5409, 0.6923, 0.1838], ["O", 0.4245, 0.5608, 0.591], ["Al", 0.8364, 0.1745, 0.8936], ["Hf", 0.2042, 0.0956, 0.7143], ["Hf", 0.1865, 0.7221, 0.0599], ["Hf", 0.0785, 0.6494, 0.7434], ["O", 0.5041, 0.3836, 0.3615], ["Al", 0.1331, 0.0754, 0.1409], ["O", 0.7643, 0.2298, 0.7727], ["O", 0.2686, 0.1082, 0.0586], ["Hf", 0.2731, 0.4981, 0.9393], ["Hf", 0.93, 0.0511, 0.6446], ["Al", 0.0054, 0.6762, 0.262], ["O", 0.9708, 0.9154, 0.5385], ["Hf", 0.666, 0.8901, 0.5558], ["O", 0.0841, 0.5546, 0.3153], ["O", 0.2218, 0.7471, 0.6672], ["O", 0.1265, 0.3876, 0.9628], ["O", 0.5416, 0.6287, 0.392], ["O", 0.0784, 0.9716, 0.7389], ["O", 0.5597, 0.0797, 0.7611], ["O", 0.9437, 0.2839, 0.9088], ["O", 0.3331, 0.5657, 0.336], ["O", 0.9128, 0.1627, 0.4937], ["O", 0.7602, 0.8133, 0.4263], ["O", 0.4447, 0.9434, 0.0215], ["O", 0.1595, 0.6259, 0.8968], ["O", 0.6648, 0.6121, 0.7863], ["O", 0.6638, 0.0006, 0.1375], ["O", 0.9017, 0.0496, 0.8263], ["Hf", 0.7437, 0.4731, 0.0695], ["O", 0.5516, 0.4909, 0.9956], ["O", 0.8114, 0.1252, 0.0421], ["Hf", 0.843, 0.96, 0.1288], ["Hf", 0.3491, 0.2809, 0.3741], ["O", 0.5138, 0.1842, 0.0024], ["O", 0.3817, 0.099, 0.4204], ["O", 0.4792, 0.1284, 0.2139], ["O", 0.8944, 0.4067, 0.117], ["O", 0.1733, 0.1918, 0.8557], ["O", 0.0218, 0.9927, 0.0665], ["O", 0.3501, 0.3384, 0.9795], ["O", 0.1772, 0.2098, 0.4392], ["O", 0.4867, 0.8896, 0.2772], ["O", 0.8859, 0.9837, 0.2919], ["O", 0.3088, 0.7787, 0.455], ["Al", 0.7053, 0.657, 0.645], ["Hf", 0.41, 0.7403, 0.6071], ["O", 0.9676, 0.7602, 0.8191], ["O", 0.0266, 0.7248, 0.1204], ["O", 0.0122, 0.3968, 0.5052], ["O", 0.6251, 0.0358, 0.422], ["Al", 0.5151, 0.3379, 0.9508], ["O", 0.3368, 0.2077, 0.6577], ["Al", 0.2237, 0.0647, 0.4113], ["Al", 0.4177, 0.0882, 0.0753], ["Hf", 0.3563, 0.8675, 0.8874], ["Al", 0.0419, 0.2517, 0.5019], ["O", 0.3422, 0.3882, 0.5066], ["O", 0.3379, 0.9914, 0.7588], ["O", 0.4492, 0.7687, 0.7757], ["O", 0.5875, 0.7277, 0.5794], ["Al", 0.6574, 0.3812, 0.3355], ["O", 0.2321, 0.5502, 0.1077], ["O", 0.0937, 0.2231, 0.1045], ["Hf", 0.7308, 0.1792, 0.4685], ["Hf", 0.5225, 0.6316, 0.8931], ["O", 0.9971, 0.4967, 0.747]]}, "structure_after_r2scan": {"lattice_angstrom": [[11.203, 0.0, 0.057], [0.0, 11.747, 0.315], [0.057, 0.315, 11.315]], "sites_fractional": [["Al", 0.9944, 0.3164, 0.0275], ["O", 0.2182, 0.4324, 0.751], ["Hf", 0.9425, 0.5389, 0.5014], ["O", 0.6791, 0.2412, 0.2783], ["Hf", 0.7, 0.6725, 0.3041], ["Al", 0.4951, 0.0296, 0.3269], ["Al", 0.6091, 0.2239, 0.7334], ["O", 0.756, 0.3468, 0.4517], ["O", 0.7558, 0.0316, 0.5978], ["O", 0.4875, 0.9133, 0.5721], ["O", 0.1951, 0.9854, 0.5306], ["Hf", 0.3845, 0.4326, 0.6977], ["Hf", 0.0114, 0.9156, 0.8939], ["O", 0.6726, 0.3239, 0.0147], ["O", 0.7482, 0.8022, 0.1825], ["O", 0.0387, 0.6619, 0.5688], ["O", 0.373, 0.7182, 0.9892], ["Hf", 0.0582, 0.3485, 0.7569], ["O", 0.0379, 0.7881, 0.3661], ["Al", 0.4466, 0.5162, 0.4448], ["O", 0.2704, 0.3587, 0.2865], ["O", 0.7939, 0.5722, 0.5775], ["Al", 0.2242, 0.4997, 0.2724], ["Hf", 0.4001, 0.734, 0.3022], ["O", 0.8495, 0.8699, 0.9707], ["O", 0.5169, 0.3381, 0.7862], ["O", 0.2682, 0.7716, 0.2018], ["O", 0.3924, 0.5411, 0.8316], ["O", 0.046, 0.188, 0.6547], ["O", 0.7615, 0.7993, 0.6928], ["Hf", 0.5832, 0.8512, 0.1117], ["Hf", 0.4631, 0.0737, 0.6205], ["O", 0.5837, 0.2107, 0.5744], ["O", 0.6205, 0.7825, 0.9543], ["O", 0.7975, 0.6083, 0.9835], ["Hf", 0.1406, 0.8185, 0.5178], ["Al", 0.2185, 0.2421, 0.9783], ["O", 0.873, 0.6183, 0.3442], ["Hf", 0.7819, 0.7435, 0.8755], ["O", 0.6959, 0.5015, 0.2381], ["O", 0.1849, 0.8584, 0.9409], ["O", 0.1768, 0.0288, 0.2677], ["Hf", 0.6552, 0.1762, 0.1166], ["Al", 0.9098, 0.8744, 0.3944], ["O", 0.5423, 0.6993, 0.1862], ["O", 0.4319, 0.5745, 0.5958], ["Al", 0.8395, 0.1677, 0.8799], ["Hf", 0.2029, 0.0959, 0.7038], ["Hf", 0.1883, 0.7162, 0.0637], ["Hf", 0.077, 0.6485, 0.751], ["O", 0.5084, 0.3878, 0.3829], ["Al", 0.1347, 0.0715, 0.1286], ["O", 0.7541, 0.2287, 0.7695], ["O", 0.2703, 0.1043, 0.0398], ["Hf", 0.2609, 0.4896, 0.9524], ["Hf", 0.9287, 0.0417, 0.637], ["Al", 0.0121, 0.6673, 0.2792], ["O", 0.9673, 0.9106, 0.5334], ["Hf", 0.6702, 0.8882, 0.547], ["O", 0.0892, 0.5461, 0.3365], ["O", 0.2189, 0.7477, 0.6691], ["O", 0.1226, 0.3813, 0.9522], ["O", 0.5541, 0.625, 0.3961], ["O", 0.08, 0.9677, 0.7337], ["O", 0.5444, 0.0902, 0.7649], ["O", 0.9486, 0.275, 0.8861], ["O", 0.3386, 0.5724, 0.3434], ["O", 0.9096, 0.16, 0.4855], ["O", 0.7633, 0.811, 0.421], ["O", 0.4497, 0.9478, 0.0157], ["O", 0.1615, 0.6255, 0.905], ["O", 0.6566, 0.6221, 0.7959], ["O", 0.6689, 0.0015, 0.1294], ["O", 0.8979, 0.0437, 0.8183], ["Hf", 0.7418, 0.4713, 0.0693], ["O", 0.5458, 0.4901, 0.9997], ["O", 0.8158, 0.1295, 0.0347], ["Hf", 0.8466, 0.9607, 0.1222], ["Hf", 0.348, 0.2838, 0.4178], ["O", 0.5204, 0.1864, 0.9897], ["O", 0.3804, 0.1017, 0.408], ["O", 0.4868, 0.1162, 0.1965], ["O", 0.8922, 0.3934, 0.1007], ["O", 0.1854, 0.2041, 0.8321], ["O", 0.0253, 0.9906, 0.0553], ["O", 0.3496, 0.3355, 0.9771], ["O", 0.1667, 0.2085, 0.4372], ["O", 0.4878, 0.8902, 0.2787], ["O", 0.892, 0.9795, 0.2841], ["O", 0.3126, 0.7824, 0.457], ["Al", 0.7024, 0.661, 0.652], ["Hf", 0.4112, 0.7484, 0.6121], ["O", 0.9682, 0.7593, 0.8217], ["O", 0.0286, 0.7114, 0.1324], ["O", 0.0179, 0.3859, 0.5572], ["O", 0.6213, 0.0372, 0.4182], ["Al", 0.5165, 0.3409, 0.9514], ["O", 0.3297, 0.1898, 0.6135], ["Al", 0.219, 0.0706, 0.4013], ["Al", 0.4224, 0.0878, 0.0596], ["Hf", 0.3583, 0.8721, 0.8892], ["Al", 0.0338, 0.2492, 0.5052], ["O", 0.3411, 0.4062, 0.5276], ["O", 0.335, 0.9902, 0.7524], ["O", 0.446, 0.7717, 0.7807], ["O", 0.5888, 0.7321, 0.576], ["Al", 0.6591, 0.3821, 0.3364], ["O", 0.234, 0.5444, 0.1172], ["O", 0.093, 0.2141, 0.0887], ["Hf", 0.7271, 0.1782, 0.4638], ["Hf", 0.5171, 0.6397, 0.9101], ["O", 0.989, 0.5033, 0.7546]]}, "run_times": ["r²SCAN and HSE06 on the channel in our DFT code, 2 runs (3 to 12 atoms): 17 to 235 s each on 16 vCPUs (AMD EPYC, Intel Xeon).", "melt, quench and vibrations of the glass with PET-MAD, 6 runs (112 atoms): 1,629 to 2,533 s each on 4 vCPUs (AMD EPYC).", "r²SCAN relaxation of the glass in our DFT code, 6 runs (112 atoms): 223 to 724 s each on 16 vCPUs (AMD EPYC, Intel Xeon).", "levels of the glass in our DFT code, once with HSE06 and twice with dielectric-dependent PBE0, 6 runs (112 atoms): 414 to 774 s each on 16 vCPUs (AMD EPYC, Intel Xeon).", "melt and quench of the film with PET-MAD, 16 runs (152 atoms): 2,379 to 5,106 s each on 4 vCPUs (AMD EPYC).", "relaxation of the sheet on the film with PET-MAD and D3, 16 runs (188 atoms): 574 to 881 s each on 4 vCPUs (AMD EPYC).", "r²SCAN+rVV10 relaxation of the stack in our DFT code, 16 runs (188 atoms): 121 to 443 s each on 16 vCPUs (AMD EPYC, Intel Xeon)."]}